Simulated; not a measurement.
{"formula": "CdSe", "space_group": "F-43m", "property": "the elastic constants, and the bulk, shear and Young's moduli", "method": {"name": "small strains, starting from the crystal as relaxed in r²SCAN+rVV10", "program": "our DFT code", "run_in": "r²SCAN+rVV10", "as_run": ["Our DFT code strained the relaxed crystal, in r²SCAN+rVV10."], "in_general": "The cell is strained slightly along each independent direction, its atoms are relaxed, and the elastic constants are read from the stresses, in the ground state's own method and magnetic order. The moduli are Hill's means for a dense polycrystal at 0 K. They say how a perfect crystal gives at first, and nothing of when it yields or breaks. Our DFT code, VASP or ABINIT gives the forces and stresses, and our own scripts fit the constants to them. Outside our DFT code they also relax the atoms, and they correct VASP's stress for its cutoff."}, "notes": ["Our DFT code strained the relaxed crystal, in r²SCAN+rVV10."], "structure": {"cell": {"a": 6.101}, "sites": [["Cd", "4a", 0, 0, 0], ["Se", "4c", 0.25, 0.25, 0.25]], "relaxed_in": "r²SCAN+rVV10", "starting_structure": "a calculated one from the Materials Project"}, "values": {"bulk_modulus_in_GPa": 54, "shear_modulus_in_GPa": 14, "Young's_modulus_in_GPa": 40}, "notes_on_the_results": {"notes": ["Elastic constants in GPa (atoms relaxed under strains of about 1%): C₁₁ = 64.6, C₁₂ = 48.8, C₄₄ = 21.6.", "A polycrystal, by Hill's mean: bulk modulus 54.1 GPa, shear modulus 14.4 GPa, Young's modulus 39.8 GPa, Poisson's ratio 0.38."]}, "run_times": {"this_calculation": ["Our DFT code, r²SCAN+rVV10 relaxation in a fixed cell for the elastic constants, 2 runs (2 atoms, 7×7×7 k-mesh, 3 steps): 10 to 11 s each on 4 vCPUs (Intel Xeon)."]}}